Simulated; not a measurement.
{"formula": "K2AgTaTe4", "space_group": "Fddd", "property": "Bader charges", "method": {"name": "r²SCAN+rVV10, with Bader's analysis of the density", "program": "our DFT code", "known_error": "In our tests on over 100 crystals, our DFT code's and VASP's mean charges of an element differed by 0.01 e in the median, and by about 0.3 e at most, in perchlorates, where our DFT code's match a calculation with all the electrons."}, "notes": ["A Bader charge is not an oxidation state: in a salt it's usually smaller, and in an alloy it also counts how the atoms share the space.", "Our own script averages the atoms' charges, and gives any maximum of the density on a bond between two like atoms of a non-metal or metalloid to those atoms.", "The values leave out spin–orbit coupling.", "The remaining notes are on the crystal's structure and ground state.", "r²SCAN+rVV10 puts Cu's and Ag's filled d levels too high, so such a compound's gap is typically 0.6 to 1.1 eV too narrow, and can close."], "structure": {"origin_choice": 2, "cell": {"a": 6.337, "b": 14.281, "c": 25.302}, "sites": [["K", "16g", 0.125, 0.125, 0.442], ["Ag", "8a", 0.125, 0.125, 0.125], ["Ta", "8b", 0.125, 0.125, 0.625], ["Te", "32h", 0.102, 0.2662, 0.936]], "relaxed_in": "r²SCAN+rVV10", "starting_structure": "a calculated one, made by putting other elements into a structure from the Materials Project or the Crystallography Open Database and relaxing it with the learned potential PET-OMat"}, "values": {"mean_charges_e": {"K": 0.83, "Ag": 0.05, "Ta": 1.39, "Te": -0.77}, "mean_basin_volumes_Å3": {"K": 24.0, "Ag": 24.2, "Ta": 18.4, "Te": 48.9}}, "ground_state": {"method": "r²SCAN+rVV10", "program": "our DFT code", "energy_above_hull_meV_per_atom": 0, "magnetic_order": "none"}, "run_times": {"this_property": ["Our DFT code, r²SCAN+rVV10 single point with Bader charges (16 atoms, 80 k-points): 19 s on 16 vCPUs (Intel Xeon)."]}}